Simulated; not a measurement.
{"formula": "In7AlSb8", "space_group": "F-43m", "property": "surface energy and band edges", "of": {"face": "(1 1 1)", "terminations": ["4 In, with 3 Sb at 0.94 Å beneath it as cut", "4 Sb, with In3Al at 0.91 Å beneath it as cut"]}, "method": {"name": "r²SCAN+rVV10 on a slab", "program": "dft"}, "notes": ["The cut breaks 5.5 In–Sb (2.80 to 2.83 Å) bonds per nm², for the two new faces together.", "The slab's two sides differ, so its energy and stress are their means, and any pair of numbers is in the order of the terminations.", "The slab is bare and stoichiometric. A learned potential (PET-OMat) chose its cut.", "The values leave out spin–orbit coupling.", "The remaining notes are on the crystal's structure and ground state.", "The ground state's two gaps alone don't show whether spin–orbit coupling has inverted the bands.", "With spin–orbit coupling a gap in r²SCAN+rVV10 is usually too narrow, unless the bands are inverted, so it needn't be nearer the real one than the gap without."], "caution": "Some of these results are doubtful; see the notes after them.", "structure": {"cell": {"a": 12.947}, "sites": [["In", "4a", 0, 0, 0], ["In", "24g", 0.0008, 0.25, 0.25], ["Al", "4b", 0.5, 0.5, 0.5], ["Sb", "16e", 0.3792, 0.3792, 0.3792], ["Sb", "16e", 0.875, 0.875, 0.875]], "relaxed_in": "r²SCAN+rVV10", "starting_structure": "an ordered model of a disordered alloy, made by putting other elements into a structure from the Materials Project or the Crystallography Open Database and relaxing it with the learned potential PET-OMat", "slab": {"atoms": 48, "thickness_A": 22.4, "surface_cell": {"a": 9.15, "b": 9.15, "gamma": 120.0}}}, "values": {"mean_surface_energy_J_per_m2": null, "ionisation_energy_eV": null, "electron_affinity_eV": null}, "ground_state": {"method": "r²SCAN+rVV10", "program": "dft", "energy_above_hull_meV_per_atom": 5, "magnetic_order": "none"}, "notes_on_the_results": {"notes": ["As cut, the slab seems to have an electric field inside, from a polar cut or from charge that passes between its sides, and it wasn't relaxed. Another termination of this face needn't have one. Such a field tilts a slab's levels, and makes its energy depend on its thickness. So its figures are unreliable, and none is given as a value.", "The remaining notes are on the crystal's structure and ground state.", "In r²SCAN+rVV10, a gap as narrow as this crystal's is often half the real one, or less."], "on_the_method": {"known_error": "None applies, since it gives no value."}}, "run_times": {"this_property": ["The learned potential PET-OMat, first guess at the structure, which DFT may not use (16 atoms): 7 s on 4 vCPUs (Intel Xeon).", "The learned potential PET-OMat, screening and relaxations of candidate slabs, 4 runs (at most 128 atoms): from 96 s (1 face) to 4.3 min (7 faces) on 16 vCPUs, summing to 9.2 min.", "r²SCAN+rVV10 single point, 19 runs: from 24 s (48 atoms, 4 k-points, cell with vacuum) to 9.6 min (96 atoms, 24 k-points, cell with vacuum) on 16 vCPUs, summing to 51 min.", "r²SCAN+rVV10 single point, 5 runs: from 34 s (32 atoms, 4 k-points, cell with vacuum) to 66 s (16 atoms, 96 k-points) on 4 vCPUs (AMD EPYC), summing to 4.4 min.", "r²SCAN+rVV10 relaxation in a fixed cell, 4 runs (cell with vacuum): from 21 s (32 atoms, 9 k-points, 4 steps) to 2.7 min (80 atoms, 6 k-points, 6 steps) on 16 vCPUs (AMD EPYC), summing to 4.8 min.", "r²SCAN+rVV10 single point with band energies, 2 runs (cell with vacuum): 58 s (48 atoms, 16 k-points, bands at 8 k-points) and 3.9 min (80 atoms, 12 k-points, bands at 12 k-points) on 16 vCPUs (AMD EPYC).", "r²SCAN+rVV10 single point with band energies, 2 runs (16 atoms, bands at 1 k-point): 13 s (3×3×3 k-mesh) and 19 s (4×4×4 k-mesh) on 4 vCPUs (AMD EPYC).", "HSE06 single point (16 atoms, 3×3×3 k-mesh): 22 s on 16 vCPUs (Intel Xeon).", "HSE06 single point (48 atoms, 4 k-points, cell with vacuum): 37 min on 32 vCPUs (AMD EPYC).", "HSE06 single point (32 atoms, 4 k-points, cell with vacuum): 13 min on 16 vCPUs (AMD EPYC).", "Together these used 42 vCPU-hours.", "These runs were for 6 cuts of its faces together."]}}